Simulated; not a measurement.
{"formula": "ScAlTe3", "space_group": "Ama2", "property": "spin–orbit splittings at the band edges", "method": {"name": "r²SCAN with spin–orbit coupling", "program": "dft", "known_error": "In our tests on 11 semiconductors with no atom heavier than tellurium, r²SCAN's split-off energies were typically 5% under the measured ones (in Carrier and Wei, arXiv:cond-mat/0403409), while its gaps are usually too narrow, and its spin splittings have had only one test against measurement (Sakano et al., arXiv:1205.3005)."}, "notes": ["The bands, and so the gap, were made self-consistent with spin–orbit coupling, with no atom moved.", "Coordinates of k are in the reciprocal axes of the conventional cell.", "The remaining notes are on the crystal's structure and ground state.", "Without spin–orbit coupling, a narrow gap in r²SCAN+rVV10 of a compound of Sb, Te, Hg or Tl can be too wide as well as too narrow.", "With spin–orbit coupling a gap in r²SCAN+rVV10 is usually too narrow, so it needn't be nearer the real one than the gap without."], "caution": "Some of these results are doubtful; see the notes after them.", "structure": {"cell": {"a": 4.152, "b": 23.335, "c": 6.892}, "sites": [["Sc", "4b", 0.25, 0.1709, 0], ["Al", "4b", 0.25, 0.3725, 0.0813], ["Te", "4b", 0.25, 0.0732, 0.7312], ["Te", "4b", 0.25, 0.2722, 0.2595], ["Te", "4b", 0.25, 0.3878, 0.7106]], "relaxed_in": "r²SCAN+rVV10", "starting_structure": "a calculated one from the Alexandria database"}, "values": {"r²SCAN_gap_without_the_coupling_eV": 0.98, "r²SCAN_gap_with_the_coupling_eV": 0.8, "valence_top_at": "near k = (0, 0.07, 0)", "conduction_bottom_at": "zone-boundary point k = (0, 1, 0)", "valence_spin_splitting_meV": 4, "valence_spin_splitting_coefficient_α_eV_Å": 0.12, "conduction_spin_splitting_meV": 0, "conduction_spin_splitting_coefficient_α_eV_Å": 0.11}, "ground_state": {"method": "r²SCAN+rVV10", "program": "dft", "energy_above_hull_meV_per_atom": 18, "magnetic_order": "none"}, "notes_on_the_results": {"notes": ["Without the coupling, the valence edge at Γ has three levels within 492 meV. With it, the second pair of levels there lies 385 meV lower than the first, and the third 736 meV lower. The closest fit to one threefold level has a split-off energy of 429 meV. That doesn't count as a value, since levels so far apart may be unrelated, and fit by chance.", "Without the coupling, the conduction edge isn't a threefold level that lies clear of the other bands, so it gets no split-off energy.", "Spins at the valence edge: the band's two branches lie 4.2 meV apart. The edge lies 0.018 Å⁻¹ from Γ, where time reversal makes them meet, and under 1 meV higher than the band there. Near Γ they part by 2αk, with a linear coefficient α of 0.12 eV Å along [0 1 0], 0.09 along [1 0 0], and next to nothing at right angles to both. The spins turn the opposite way to k as k goes round the point, in Dresselhaus's pattern. Their component along any one axis makes up at most 52% of their squared length, with each direction of k weighted by its splitting squared. Rashba's pattern makes up 0% of the spins' squared length, with the same weights.", "Spins at the conduction edge: the band's two branches lie within 1 meV of each other. Near the zone-boundary point k = (0, 1, 0) they part by 2αk, with a linear coefficient α of 0.11 eV Å along [1 0 0] and next to nothing across it. The spins keep mostly to one axis, along [0 1 0]. Their component along it makes up 100% of their squared length, with each direction of k weighted by its splitting squared. Rashba's pattern makes up 46% of the spins' squared length, with the same weights."]}, "run_times": {"this_property": ["r²SCAN single point, 2 runs (10 atoms): 22 s (36 k-points) and 41 s (112 k-points) on 4 vCPUs (AMD EPYC).", "r²SCAN single point with band energies (10 atoms, 80 k-points, bands at 86 k-points): 15 s on 16 vCPUs (AMD EPYC).", "r²SCAN single point with band energies (10 atoms, 80 k-points, bands at 9 k-points): 31 s on 4 vCPUs (AMD EPYC).", "r²SCAN+SOC single point with band energies (10 atoms, 48 k-points, with a search for the band edges over many further k-points): 89 s on 16 vCPUs (AMD EPYC).", "Together these used 34 vCPU-minutes."]}}